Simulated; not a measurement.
{"formula": "ZrTiIr", "space_group": "Pnma", "property": "optical response and colour of a metal", "method": {"name": "r²SCAN", "program": "dft", "known_error": "In our tests on 21 metals, its reflectance near 633 nm missed the measured one by 4 percentage points in the median, but by 19 to 28 in copper, TiN and AuAl₂, and in an earlier test by 38 in VN."}, "notes": ["The spectrum is that of independent particles, without local fields or spin–orbit coupling. The free electrons' damping isn't calculated, but taken as 0.1 eV. The transitions between bands are smeared by 0.1 eV, and their lifetimes, which would smooth peaks and dips, are left out.", "A reflectance is a flat surface's at normal incidence, and the colour is that of its mirror reflection in daylight. They and ε are means over polarisations. The film is free-standing and has that mean ε, and the sunlight is AM1.5G. The sphere is far smaller than the wavelength, and a value for a range is a mean over photon energy. The dip is the lowest clear local minimum from 390 to 750 nm, and its place is only rough.", "The lowest plasmon is taken as the first energy at which ε₁ rises through zero with an ε₂ under 2, or under 5 if that zero is sharp. The strongest peak of energy loss can lie far higher. Over 8 eV ε₁ often grazes zero, so the plasmon can be many eV wide, and another zero could have counted. Its energy hasn't been tested against measurement."], "values": {"unscreened_plasma_energy_of_free_electrons_eV": 2.9, "least_unscreened_plasma_energy_over_polarisations_eV": 2.82, "polarisation_of_plasmon_and_onset": "none, as they are those of the mean ε", "lowest_plasmon_eV": 14.82, "interband_onset_eV": null, "reflectance_percent": {"450 nm": 45, "550 nm": 48, "633 nm": 53, "650 nm": 52}, "permittivity_at_633_nm": {"ε1": 4.7, "ε2": 23}, "dip_in_reflectance": {"wavelength_nm": 450, "reflectance_percent": 45}, "interband_ε2": {"0.5 eV": 52, "0.75 eV": 38, "1 eV": 35, "1.25 eV": 30, "1.5 eV": 24, "2 eV": 22, "3 eV": 17, "5 eV": 12}, "colour_CIELAB": {"L*": 75, "a*": 2, "b*": 4, "C*": 4}, "sunlight_absorbed_by_an_opaque_piece_percent": 46, "daylight_through_a_10_nm_film_percent": 24, "width_of_hyperbolic_range_eV": 0.0, "absorption_of_a_small_sphere_in_water_um2_per_um3": {"400 to 700 nm": 12, "700 to 1350 nm": 4.8}, "mean_interband_ε2_from_800_to_2500_nm": 35}, "structure": {"cell": {"a": 6.536, "b": 4.317, "c": 7.812}, "sites": [["Zr", "4c", 0.0099, 0.25, 0.1814], ["Ti", "4c", 0.1473, 0.25, 0.5775], ["Ir", "4c", 0.2602, 0.25, 0.91]], "relaxed_in": "r²SCAN", "starting_structure": "a guess, made by putting other elements into another crystal's structure, and relaxing or resizing it with learned potentials"}, "ground_state": {"method": "r²SCAN", "program": "dft", "energy_above_hull_meV_per_atom": 24, "magnetic_order": "none"}, "notes_on_the_results": {"notes": ["The free electrons' plasma energy is 2.90 eV (2.9 along a, 2.9 along b and 2.8 along c). The mean ε₁ first rises through zero at 0.56 eV, but with an ε₂ of 54 that is too damped to count as a plasmon. The lowest zero that is sharp, or has little loss, is the plasmon at 14.82 eV.", "Up to 8 eV, the mean ε₂ of the transitions between bands has a local peak of 20 at 3.8 eV. It is already over 1 at 0.3 eV, the lowest energy that is looked at, so no onset is given. A clear window, in which it stays under 1 just above the plasmon, is looked for only where the plasmon lies under 5 eV.", "At 633 nm, depending on the polarisation, it reflects 57% along a, 50% along b and 51% along c, a contrast of 7 points.", "The absorption of a small sphere of it in water has no strong, clear peak between 0.5 and 5 eV, but rises to 42 μm² per μm³ by 5 eV. The sphere's plasmon needs ε₁ near −3.5 and a small ε₂.", "From 3.83 eV to 4.18 eV, ε₁ is negative for one polarisation and positive for another, and that is the widest of several such stretches. But to count as hyperbolic it has to be larger in size than ε₂ in both, and no such range is 0.05 eV wide. Within that stretch it comes nearest at 3.99 eV, where ε is −2.6 + 20i along a, 1.5 + 21i along b and 2.4 + 18i along c.", "The remaining notes are on the crystal's structure and ground state.", "The crystal lies 24 meV per atom above another structure of this formula, one from Alexandria in space group Imma."]}, "run_times": {"this_property": ["r²SCAN single point with independent-particle optics (12 atoms, 280 k-points, 140-point k-mesh for the optics, 209 bands, k·p interpolation between the k-points): 3.1 min on 4 vCPUs (Intel Xeon)."]}}